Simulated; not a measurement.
{"formula": "C3H5F5N2O2V2", "space_group": "P2_1", "property": "electric field gradients and quadrupole couplings", "method": {"name": "r²SCAN+rVV10", "program": "dft", "known_error": "In our tests on 74 crystals, none a known magnet or with a U, 83 quadrupole couplings lay typically 10% from the measured ones, but small ones can be far off, and in four salts with nearly degenerate d orbitals Fe's Mössbauer splittings were mostly 1.6 to 3 times too large."}, "notes": ["The gradients are for atoms at rest. Vzz is the tensor's principal value of largest size. A coupling is the size of eQVzz/h, for the isotope's tabulated quadrupole moment Q (Stone, IAEA, INDC(NDS)-0833, 2021). A site's number counts its element's sites in the structure's order.", "The gradients are those of the magnetic state, whose order, uneven filling of the orbitals or slight distortion can give a site a gradient or an asymmetry that the structure's symmetry forbids. Where it makes a site's atoms differ, the largest is given. An NQR line leaves out the hyperfine field of that order, which would split it.", "Our tests had no ²H, and no ¹⁴N in a molecule. Where water or a CH₃, NH₃ or NH₄ group turns, a measured coupling is an average, and can be far smaller.", "The remaining notes are on the crystal's structure and ground state.", "Without a U, the gap in r²SCAN+rVV10 of a compound with moments on an open d shell can be several times too narrow.", "r²SCAN+rVV10 can choose the wrong magnetic order, or give one to a crystal that really has none."], "caution": "Some of these results are doubtful; see the notes after them.", "values": {"sites": {"V1": {"Vzz_1e21_V_per_m2": 2.01, "asymmetry": 0.83, "Vzz_axis": "towards a neighbouring O", "isotope": "51V", "quadrupole_coupling_size_MHz": 2.53, "highest_NQR_line_MHz": 0.503}, "V2": {"Vzz_1e21_V_per_m2": 0.68, "asymmetry": 0.75, "Vzz_axis": "at 87° to its shortest bond (to O)", "isotope": "51V", "quadrupole_coupling_size_MHz": 0.86, "highest_NQR_line_MHz": 0.173}, "V3": {"Vzz_1e21_V_per_m2": -1.95, "asymmetry": 0.5, "Vzz_axis": "at 90° to its shortest bond (to O)", "isotope": "51V", "quadrupole_coupling_size_MHz": 2.45, "highest_NQR_line_MHz": 0.511}, "V4": {"Vzz_1e21_V_per_m2": -1.41, "asymmetry": 0.98, "isotope": "51V", "quadrupole_coupling_size_MHz": 1.77, "highest_NQR_line_MHz": 0.341}, "C1": {"Vzz_1e21_V_per_m2": -2.85, "asymmetry": 0.2}, "C2": {"Vzz_1e21_V_per_m2": -2.32, "asymmetry": 0.14}, "C3": {"Vzz_1e21_V_per_m2": -2.65, "asymmetry": 0.45}, "C4": {"Vzz_1e21_V_per_m2": -2.23, "asymmetry": 0.09}, "C5": {"Vzz_1e21_V_per_m2": -2.74, "asymmetry": 0.34}, "C6": {"Vzz_1e21_V_per_m2": -2.63, "asymmetry": 0.3}, "O1": {"Vzz_1e21_V_per_m2": -2.56, "asymmetry": 0.09, "isotope": "17O", "quadrupole_coupling_size_MHz": 1.59, "highest_NQR_line_MHz": 0.475}, "O2": {"Vzz_1e21_V_per_m2": -3.7, "asymmetry": 0.02, "isotope": "17O", "quadrupole_coupling_size_MHz": 2.29, "highest_NQR_line_MHz": 0.688}, "O3": {"Vzz_1e21_V_per_m2": -3.25, "asymmetry": 0.07, "isotope": "17O", "quadrupole_coupling_size_MHz": 2.01, "highest_NQR_line_MHz": 0.604}, "O4": {"Vzz_1e21_V_per_m2": -3.36, "asymmetry": 0.13, "isotope": "17O", "quadrupole_coupling_size_MHz": 2.08, "highest_NQR_line_MHz": 0.622}, "N1": {"Vzz_1e21_V_per_m2": -3.19, "asymmetry": 0.81, "isotope": "14N", "quadrupole_coupling_size_MHz": 1.57, "highest_NQR_line_MHz": 1.5}, "N2": {"Vzz_1e21_V_per_m2": -3.34, "asymmetry": 0.68, "isotope": "14N", "quadrupole_coupling_size_MHz": 1.65, "highest_NQR_line_MHz": 1.52}, "N3": {"Vzz_1e21_V_per_m2": -3.29, "asymmetry": 0.78, "isotope": "14N", "quadrupole_coupling_size_MHz": 1.63, "highest_NQR_line_MHz": 1.54}, "N4": {"Vzz_1e21_V_per_m2": -3.16, "asymmetry": 0.78, "isotope": "14N", "quadrupole_coupling_size_MHz": 1.56, "highest_NQR_line_MHz": 1.47}, "H1": {"Vzz_1e21_V_per_m2": 2.9, "asymmetry": 0.14, "isotope": "2H", "quadrupole_coupling_size_MHz": 0.2, "highest_NQR_line_MHz": 0.157}, "H2": {"Vzz_1e21_V_per_m2": 2.89, "asymmetry": 0.09, "isotope": "2H", "quadrupole_coupling_size_MHz": 0.2, "highest_NQR_line_MHz": 0.154}, "H3": {"Vzz_1e21_V_per_m2": 2.84, "asymmetry": 0.08, "isotope": "2H", "quadrupole_coupling_size_MHz": 0.196, "highest_NQR_line_MHz": 0.151}, "H4": {"Vzz_1e21_V_per_m2": 2.92, "asymmetry": 0.09, "isotope": "2H", "quadrupole_coupling_size_MHz": 0.201, "highest_NQR_line_MHz": 0.155}, "H5": {"Vzz_1e21_V_per_m2": 3.08, "asymmetry": 0.13, "isotope": "2H", "quadrupole_coupling_size_MHz": 0.213, "highest_NQR_line_MHz": 0.167}, "H6": {"Vzz_1e21_V_per_m2": 2.96, "asymmetry": 0.15, "isotope": "2H", "quadrupole_coupling_size_MHz": 0.205, "highest_NQR_line_MHz": 0.161}, "H7": {"Vzz_1e21_V_per_m2": 2.74, "asymmetry": 0.1, "isotope": "2H", "quadrupole_coupling_size_MHz": 0.19, "highest_NQR_line_MHz": 0.147}, "H8": {"Vzz_1e21_V_per_m2": 2.89, "asymmetry": 0.09, "isotope": "2H", "quadrupole_coupling_size_MHz": 0.199, "highest_NQR_line_MHz": 0.154}, "H9": {"Vzz_1e21_V_per_m2": 3.16, "asymmetry": 0.11, "isotope": "2H", "quadrupole_coupling_size_MHz": 0.218, "highest_NQR_line_MHz": 0.169}, "H10": {"Vzz_1e21_V_per_m2": 2.98, "asymmetry": 0.08, "isotope": "2H", "quadrupole_coupling_size_MHz": 0.206, "highest_NQR_line_MHz": 0.159}, "F1": {"Vzz_1e21_V_per_m2": 6.41, "asymmetry": 0.96}, "F2": {"Vzz_1e21_V_per_m2": 9.83, "asymmetry": 0.54}, "F3": {"Vzz_1e21_V_per_m2": 7.1, "asymmetry": 0.7}, "F4": {"Vzz_1e21_V_per_m2": 9.94, "asymmetry": 0.54}, "F5": {"Vzz_1e21_V_per_m2": 11.0, "asymmetry": 0.1}, "F6": {"Vzz_1e21_V_per_m2": 11.0, "asymmetry": 0.13}, "F7": {"Vzz_1e21_V_per_m2": 12.0, "asymmetry": 0.04}, "F8": {"Vzz_1e21_V_per_m2": 10.9, "asymmetry": 0.36}, "F9": {"Vzz_1e21_V_per_m2": -6.43, "asymmetry": 0.97}, "F10": {"Vzz_1e21_V_per_m2": 6.88, "asymmetry": 0.71}}}, "structure": {"cell": {"a": 7.009, "b": 17.201, "c": 7.254, "beta": 117.31}, "sites": [["V", "2a", 0.0669, -0.0039, 0.3483], ["V", "2a", 0.1387, 0.6001, 0.4124], ["V", "2a", 0.3381, 0.0976, 0.0751], ["V", "2a", 0.4139, 0.5, 0.1387], ["C", "2a", 0.1098, 0.8627, 0.8176], ["C", "2a", 0.1703, 0.748, 0.9719], ["C", "2a", 0.1804, 0.8139, 0.7142], ["C", "2a", 0.3109, 0.282, 0.7402], ["C", "2a", 0.3834, 0.2865, 0.4739], ["C", "2a", 0.4342, 0.3567, 0.5708], ["O", "2a", 0.0569, 0.9083, 0.2737], ["O", "2a", 0.1291, 0.6889, 0.3474], ["O", "2a", 0.2512, 0.1826, 0.0798], ["O", "2a", 0.327, 0.4142, 0.1284], ["N", "2a", 0.1049, 0.8203, 0.9758], ["N", "2a", 0.2163, 0.7432, 0.8137], ["N", "2a", 0.3083, 0.2413, 0.583], ["N", "2a", 0.3882, 0.352, 0.7348], ["H", "2a", 0.0646, 0.8428, 0.0842], ["H", "2a", 0.0642, 0.923, 0.7926], ["H", "2a", 0.1831, 0.7021, 0.0776], ["H", "2a", 0.204, 0.8228, 0.5792], ["H", "2a", 0.2682, 0.6937, 0.7736], ["H", "2a", 0.2488, 0.186, 0.5473], ["H", "2a", 0.2604, 0.2614, 0.8513], ["H", "2a", 0.3874, 0.2655, 0.3361], ["H", "2a", 0.4112, 0.3968, 0.8347], ["H", "2a", 0.4945, 0.4093, 0.5365], ["F", "2a", 0.061, 0.1095, 0.4679], ["F", "2a", 0.0807, 0.0561, 0.8442], ["F", "2a", 0.1291, 0.4902, 0.534], ["F", "2a", 0.1543, 0.542, 0.9061], ["F", "2a", 0.2733, 0.0414, 0.2713], ["F", "2a", 0.3427, 0.5549, 0.333], ["F", "2a", 0.3014, 0.9848, 0.6281], ["F", "2a", 0.3725, 0.6137, 0.6962], ["F", "2a", 0.4642, 0.9866, 0.0514], ["F", "2a", 0.4613, 0.1123, 0.8893]], "relaxed_in": "r²SCAN+rVV10", "starting_structure": "a measured one from the Crystallography Open Database"}, "ground_state": {"method": "r²SCAN+rVV10", "program": "dft", "energy_above_hull_meV_per_atom": 121, "magnetic_order": "ferrimagnetic"}, "notes_on_the_results": {"notes": ["By Löwdin's projections, V1's d orbitals hold 3.17 electrons, and dxy + dx²−y² − (dxz + dyz)/2 − dz² is +0.25, with z along the axis of Vzz; V3's d orbitals hold 3.18 electrons, and dxy + dx²−y² − (dxz + dyz)/2 − dz² is −0.12, with z along the axis of Vzz; V4's d orbitals hold 3.19 electrons, and dxy + dx²−y² − (dxz + dyz)/2 − dz² is −0.10, with z along the axis of Vzz. These counts move charge from anions to cations, so they compare only between sites with like neighbours, and to about 0.03 electron. A positive imbalance makes Vzz more positive, but uneven p orbitals, which aren't counted, often outweigh it.", "Where the asymmetry is near 1, Vzz's sign and axis say little.", "The remaining notes are on the crystal's structure and ground state.", "Its opposed V moments are equal, as in an antiferromagnet, and it counts as ferrimagnetic only because no symmetry relates their sites."]}, "run_times": {"this_property": ["r²SCAN+rVV10 single point with electric field gradients (76 atoms, 60 k-points, spin-polarised): 3.7 min on 16 vCPUs (AMD EPYC).", "r²SCAN+rVV10 single point (76 atoms, 60 k-points, spin-polarised): 3.9 min on 16 vCPUs (AMD EPYC).", "Together these used 2.0 vCPU-hours."]}}